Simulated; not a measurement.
{"material": "amorphous SiO₂/largely crystalline HfO₂ with an oxide layer of 50% Pb and 50% Ti", "family": "dipole layers between amorphous silica and largely crystalline hafnia", "design": {"dopant": "Ti", "codopant": "Pb", "share": 50}, "added_cations_1e14_per_cm2": {"Pb": 3.63, "Ti": 3.63}, "method": "Learned potentials made this structure. NEP89 quenched the two films, and PET-MAD relaxed them, and then, with every mass set to 25 u, melted the middle of the stack at 5000 K, held it at 3200 K for 4.5 ps, cooled it to 1400 K in 9 ps and then to 100 K, and relaxed it. r²SCAN at 500 eV (PAW, Γ point, dipole correction) then relaxed it for up to 12 steps, towards 0.12 eV/Å. Atoms tagged 0 stayed where the potentials put them, and those tagged 2 moved as one body. The undoped stacks' and crystalline oxides' values were calculated beforehand in the DFT code, with the same PAW files. A threshold shift is the vacuum step of a blank, which is the same stack with a layer of HfO₂, less this stack's.", "check_against_measurements": "This method missed its check: for six elements, differences between mean shifts were 0.32 V off, where 0.25 was allowed and predicting no change gives 0.44. That supports a large change's direction, and not its size. The other quantities are unchecked. No measured shift was compared for Pb. Measured with Ti alone, in other stacks: about +0.25 V for 1 nm of its oxide (Maeng et al., Applied Physics Letters 96, 082905, 2010).", "limits": "There is no silicon channel, gate metal or fixed charge, and the layer was put at the interface by hand. The potentials have no explicit long-range electrostatics. PET-MAD's energies favour large dipoles more than r²SCAN's do, so it probably exaggerates differences between layers. The slab's free faces can set its gap. The melt's height is fixed by an assumed volume for each oxide, which the added thickness mostly repeats.", "note": "This is one small glass. Its step scatters from glass to glass by 0.6 to 1.2 V, depending on the layer, so only the mean of many is a prediction. A state's shares are as the DFT code divides it among the atoms, and another division would give other shares.", "zero_of_the_shifts": "The blank only adds HfO₂ to HfO₂, which should shift nothing, yet its vacuum step lies 0.26 ± 0.05 V from that of the stack with no layer, for an unknown cause. So the zero of these shifts is unsure by about that much, and those from the blank were mostly more negative than the measured ones.", "threshold_shift_of_all_cells_V": {"mean": -0.456, "standard_error": 0.061, "cells": 127, "mean_from_the_stack_with_no_layer": -0.196}, "r2SCAN": {"vacuum_step_hafnia_less_silica_eV": -0.985, "slab_gap_eV": 3.094, "highest_filled_state_shares": {"Si": 0.0, "O": 0.95, "Hf": 0.05, "Ti": 0.0, "Pb": 0.0}, "lowest_empty_state_shares": {"Si": 0.0, "O": 0.23, "Hf": 0.05, "Ti": 0.71, "Pb": 0.02}, "threshold_shift_V": 0.134, "largest_force_left_eV_per_angstrom": 0.103, "dopants": {"Pb": {"effective_coordination_number": 3.92, "oxygen_bond_angstrom": 2.368, "share_of_its_oxygens_on_Si": 0.44, "share_of_its_oxygens_on_Hf": 0.62}, "Ti": {"effective_coordination_number": 4.52, "oxygen_bond_angstrom": 1.887, "share_of_its_oxygens_on_Si": 0.06, "share_of_its_oxygens_on_Hf": 0.94}}, "Si_O_Si_bridges": 46, "oxygens_on_one_Si": 5, "O_O_bonds": 0}, "structure_from_the_learned_potentials": {"cell_angstrom": [10.5, 10.5, 29.0], "elements": "Si O Si O O O O O O Si O O O O Si Si O Si O Si O O O O Si O Si Si O O Si O O Si Si Si O O O Si O Si O O O Si Si Si Si O O O O O O O O O O O Si Si O O Si O O Si O O O O O O O Hf Hf O O Hf O O O Hf O O Hf O Hf O O Hf O Hf O O Hf Hf O O Hf O O Hf O O O O Hf Hf Hf O O O O O Hf O Hf O O O O O O O O Hf Hf O O O Hf Hf Hf O O O O O O Hf Hf O Ti Pb O Pb O O O Ti O O Pb O O O O O Ti Pb O Ti", "tags": "00010100001101010001111001111001111101100101001000011001000111011110001111212111112121212121211111221211212122221112212222211211122122121222122211111111111111111111", "positions_angstrom": [[9.522, 5.212, 6.31], [1.116, 10.161, 7.52], [8.882, 2.516, 6.303], [2.179, 2.056, 11.803], [2.77, 6.05, 5.477], [8.155, 3.19, 12.219], [8.828, 3.955, 5.526], [6.67, 3.954, 8.876], [2.35, 8.626, 5.595], [1.227, 9.735, 5.93], [2.628, 0.546, 13.848], [9.075, 5.631, 12.409], [7.623, 1.512, 6.036], [4.72, 8.232, 9.976], [9.323, 7.994, 6.249], [3.401, 4.426, 9.047], [2.025, 3.406, 5.215], [4.542, 7.228, 8.76], [2.175, 1.933, 7.266], [2.108, 9.627, 10.61], [8.628, 1.384, 10.266], [0.86, 1.928, 9.451], [0.095, 1.416, 13.541], [5.944, 7.46, 7.942], [6.15, 8.318, 6.562], [3.366, 9.398, 11.648], [9.727, 7.139, 12.201], [10.445, 8.172, 9.32], [2.668, 0.191, 9.492], [8.635, 5.38, 7.677], [1.447, 2.0, 5.808], [7.573, 9.564, 10.681], [6.196, 2.14, 10.792], [7.447, 9.469, 12.446], [9.225, 4.255, 11.598], [1.337, 2.928, 10.664], [1.71, 0.561, 5.087], [1.065, 10.248, 11.701], [5.782, 9.154, 12.3], [3.375, 7.465, 6.046], [9.518, 6.581, 5.467], [7.672, 1.827, 11.492], [7.717, 8.217, 6.142], [4.275, 5.745, 9.373], [3.365, 7.484, 7.671], [2.111, 4.739, 6.191], [1.389, 0.922, 12.806], [8.258, 4.146, 8.652], [6.875, 0.624, 7.202], [3.033, 4.495, 7.486], [9.944, 7.774, 7.756], [7.482, 0.677, 12.588], [0.181, 3.58, 11.576], [5.924, 9.937, 6.654], [8.842, 2.826, 7.901], [9.938, 9.686, 9.567], [4.935, 7.755, 5.59], [0.576, 4.932, 6.689], [10.242, 9.147, 5.561], [1.543, 8.358, 9.756], [8.492, 10.366, 9.642], [5.797, 2.67, 9.292], [5.98, 1.523, 8.194], [9.955, 7.211, 10.549], [4.603, 8.304, 11.58], [8.891, 4.49, 10.054], [0.526, 7.093, 13.22], [1.67, 0.915, 8.418], [10.326, 1.927, 5.931], [8.086, 10.448, 8.047], [2.133, 4.193, 10.025], [4.262, 3.09, 9.361], [5.011, 4.587, 16.494], [9.891, 1.21, 18.184], [1.351, 4.628, 23.908], [1.158, 9.06, 16.984], [8.356, 6.073, 22.378], [9.847, 6.387, 18.222], [5.094, 6.251, 20.224], [9.979, 7.584, 19.819], [4.18, 2.541, 15.143], [1.381, 1.203, 20.226], [6.599, 2.238, 21.902], [8.349, 5.003, 18.712], [1.344, 2.185, 23.845], [3.042, 9.493, 17.793], [3.099, 3.48, 23.484], [1.156, 6.41, 20.071], [6.601, 3.487, 23.488], [8.309, 6.303, 20.286], [4.854, 9.879, 23.905], [10.16, 2.408, 19.772], [10.098, 7.48, 21.887], [2.942, 2.508, 19.75], [4.901, 10.499, 16.115], [1.362, 5.476, 16.4], [6.579, 9.386, 15.926], [3.009, 1.044, 15.885], [6.604, 10.207, 22.091], [8.356, 9.885, 23.902], [6.653, 2.38, 19.777], [3.104, 4.951, 22.093], [1.094, 0.227, 16.083], [6.532, 7.609, 19.731], [10.1, 10.206, 22.081], [10.012, 3.883, 18.192], [3.098, 2.23, 21.897], [5.495, 8.894, 18.408], [4.854, 0.822, 22.382], [10.104, 8.734, 23.471], [1.351, 0.819, 22.37], [10.092, 2.234, 21.891], [3.049, 5.619, 14.534], [8.3, 0.982, 20.162], [8.358, 3.545, 20.125], [8.352, 2.192, 23.854], [4.854, 6.07, 22.381], [8.136, 9.814, 17.098], [3.105, 8.733, 23.475], [6.614, 7.486, 21.896], [3.107, 7.479, 21.892], [3.106, 10.203, 22.084], [4.848, 4.631, 23.913], [0.034, 9.173, 18.689], [4.777, 0.835, 20.173], [1.353, 7.437, 23.84], [1.299, 3.689, 19.94], [1.102, 5.152, 18.468], [4.977, 5.042, 18.543], [8.363, 7.442, 23.853], [6.603, 4.958, 22.099], [8.231, 8.803, 19.762], [8.352, 0.826, 22.376], [1.353, 6.065, 22.374], [3.05, 4.254, 15.995], [4.846, 2.188, 23.858], [1.781, 2.691, 15.903], [4.859, 7.438, 23.851], [8.353, 4.636, 23.909], [10.102, 4.952, 22.088], [4.848, 3.445, 19.871], [6.609, 8.735, 23.481], [10.099, 3.482, 23.48], [1.354, 9.879, 23.895], [4.731, 0.204, 18.453], [6.248, 2.724, 16.103], [3.433, 1.518, 17.953], [10.154, 1.991, 15.633], [5.495, 7.715, 15.818], [7.27, 9.458, 14.188], [2.986, 4.188, 18.175], [4.074, 8.064, 17.029], [8.621, 8.273, 12.562], [0.156, 7.796, 15.827], [4.524, 0.96, 12.624], [6.77, 3.772, 18.201], [4.333, 6.945, 12.316], [6.272, 1.185, 18.114], [6.752, 6.312, 18.225], [3.718, 6.612, 17.883], [1.376, 6.822, 14.936], [5.239, 6.05, 14.064], [2.62, 8.055, 15.754], [8.871, 10.275, 18.659]]}, "structure_after_r2SCAN": {"cell_angstrom": [10.5, 10.5, 29.0], "elements": "Si O Si O O O O O O Si O O O O Si Si O Si O Si O O O O Si O Si Si O O Si O O Si Si Si O O O Si O Si O O O Si Si Si Si O O O O O O O O O O O Si Si O O Si O O Si O O O O O O O Hf Hf O O Hf O O O Hf O O Hf O Hf O O Hf O Hf O O Hf Hf O O Hf O O Hf O O O O Hf Hf Hf O O O O O Hf O Hf O O O O O O O O Hf Hf O O O Hf Hf Hf O O O O O O Hf Hf O Ti Pb O Pb O O O Ti O O Pb O O O O O Ti Pb O Ti", "tags": "00010100001101010001111001111001111101100101001000011001000111011110001111212111112121212121211111221211212122221112212222211211122122121222122211111111111111111111", "positions_angstrom": [[9.522, 5.212, 6.31], [1.116, 10.161, 7.52], [8.882, 2.516, 6.303], [2.064, 2.01, 11.782], [2.77, 6.05, 5.477], [8.132, 3.166, 12.222], [8.828, 3.955, 5.526], [6.67, 3.954, 8.876], [2.35, 8.626, 5.595], [1.227, 9.735, 5.93], [2.32, 0.36, 13.715], [8.947, 5.625, 12.374], [7.623, 1.512, 6.036], [4.634, 8.281, 9.931], [9.323, 7.994, 6.249], [3.401, 4.426, 9.047], [2.025, 3.406, 5.215], [4.542, 7.228, 8.76], [2.175, 1.933, 7.266], [2.024, 9.57, 10.554], [8.613, 1.375, 10.278], [0.844, 1.949, 9.425], [-0.169, 1.357, 13.296], [5.944, 7.46, 7.942], [6.15, 8.318, 6.562], [3.208, 9.331, 11.644], [9.549, 7.138, 12.083], [10.381, 8.158, 9.3], [2.637, 0.158, 9.486], [8.635, 5.38, 7.677], [1.447, 2.0, 5.808], [7.482, 9.588, 10.632], [6.177, 2.145, 10.796], [7.301, 9.467, 12.381], [9.182, 4.24, 11.599], [1.293, 2.951, 10.646], [1.71, 0.561, 5.087], [0.901, 10.198, 11.539], [5.643, 9.216, 12.193], [3.375, 7.465, 6.046], [9.518, 6.581, 5.467], [7.639, 1.803, 11.497], [7.717, 8.217, 6.142], [4.282, 5.744, 9.374], [3.365, 7.484, 7.671], [2.111, 4.739, 6.191], [1.161, 0.845, 12.658], [8.258, 4.146, 8.652], [6.875, 0.624, 7.202], [3.033, 4.495, 7.486], [9.944, 7.774, 7.756], [7.426, 0.658, 12.59], [0.173, 3.642, 11.584], [5.924, 9.937, 6.654], [8.842, 2.826, 7.901], [9.892, 9.67, 9.548], [4.935, 7.755, 5.59], [0.576, 4.932, 6.689], [10.242, 9.147, 5.561], [1.474, 8.288, 9.718], [8.46, 10.368, 9.639], [5.796, 2.669, 9.296], [5.98, 1.523, 8.194], [9.786, 7.185, 10.452], [4.488, 8.315, 11.534], [8.899, 4.46, 10.048], [0.413, 7.119, 12.978], [1.67, 0.915, 8.418], [10.326, 1.927, 5.931], [8.086, 10.448, 8.047], [2.134, 4.197, 10.031], [4.259, 3.089, 9.351], [4.54, 4.42, 16.238], [9.442, 1.04, 17.903], [0.853, 4.455, 23.613], [0.692, 8.845, 16.704], [7.858, 5.9, 22.083], [9.36, 6.223, 17.922], [4.6, 6.109, 19.924], [9.498, 7.398, 19.528], [3.723, 2.334, 14.895], [0.898, 1.05, 19.928], [6.101, 2.064, 21.607], [7.863, 4.836, 18.41], [0.847, 2.012, 23.55], [2.608, 9.43, 17.4], [2.602, 3.307, 23.189], [0.674, 6.244, 19.762], [6.103, 3.314, 23.193], [7.819, 6.13, 19.987], [4.356, 9.706, 23.61], [9.678, 2.258, 19.476], [9.6, 7.307, 21.592], [2.455, 2.367, 19.481], [4.517, 10.376, 15.847], [0.94, 5.275, 16.108], [6.165, 9.226, 15.73], [2.533, 0.812, 15.74], [6.106, 10.034, 21.796], [7.859, 9.712, 23.607], [6.173, 2.226, 19.506], [2.606, 4.778, 21.798], [0.604, -0.001, 15.791], [6.07, 7.434, 19.448], [9.603, 10.033, 21.786], [9.524, 3.71, 17.885], [2.601, 2.057, 21.602], [5.028, 8.724, 18.115], [4.356, 0.649, 22.087], [9.606, 8.561, 23.176], [0.854, 0.646, 22.075], [9.595, 2.061, 21.596], [2.678, 5.42, 14.266], [7.828, 0.828, 19.883], [7.874, 3.395, 19.833], [7.854, 2.019, 23.559], [4.356, 5.897, 22.086], [7.714, 9.617, 16.896], [2.608, 8.56, 23.18], [6.116, 7.312, 21.601], [2.61, 7.306, 21.597], [2.608, 10.03, 21.789], [4.35, 4.458, 23.618], [-0.401, 8.985, 18.424], [4.335, 0.656, 19.902], [0.856, 7.264, 23.545], [0.805, 3.538, 19.644], [0.617, 4.982, 18.162], [4.479, 4.881, 18.282], [7.866, 7.268, 23.558], [6.105, 4.785, 21.804], [7.765, 8.632, 19.501], [7.854, 0.653, 22.081], [0.855, 5.892, 22.079], [2.599, 4.043, 15.719], [4.349, 2.015, 23.563], [1.329, 2.467, 15.767], [4.361, 7.265, 23.556], [7.855, 4.462, 23.614], [9.605, 4.779, 21.793], [4.367, 3.287, 19.616], [6.111, 8.562, 23.186], [9.602, 3.308, 23.185], [0.857, 9.706, 23.6], [4.296, 0.048, 18.191], [5.798, 2.552, 15.848], [3.027, 1.396, 17.723], [9.703, 1.795, 15.367], [5.058, 7.56, 15.541], [7.047, 9.379, 14.1], [2.522, 4.03, 17.911], [3.644, 7.911, 16.745], [8.466, 8.262, 12.489], [-0.251, 7.556, 15.573], [4.271, 1.009, 12.684], [6.264, 3.613, 17.936], [4.251, 6.924, 12.209], [5.832, 1.028, 17.845], [6.274, 6.158, 17.93], [3.219, 6.476, 17.595], [1.059, 6.654, 14.683], [4.917, 5.809, 13.91], [2.212, 7.915, 15.462], [8.446, 10.102, 18.43]]}, "run_times": ["melt and quench of 2 cells with the learned potential PET-MAD, 64 runs (164 atoms): 3,334 to 6,077 s each on 4 vCPUs (AMD EPYC).", "r²SCAN relaxation, 127 runs (164 atoms): 115 to 1,108 s each on 16 vCPUs (AMD EPYC, Intel Xeon).", "HSE06 single point, 4 runs (164 atoms): 477 to 693 s each on 16 vCPUs (AMD EPYC)."]}